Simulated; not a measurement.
{"formula": "ScAsO4", "space_group": "I4_1/amd", "property": "point defect", "of": {"defect": "Sc on As's site"}, "method": {"name": "r²SCAN supercell at one k-point, searched from several starting structures in PBEsol, relaxed in VASP, given its energies by single points in our DFT code, corrected for its size, and set against HSE06's band edges", "program": "VASP 6.6.1 for the supercells' structures, with our DFT code for their energies, our DFT code for the band edges and the permittivity, and pydefect 0.10.1 for the correction", "known_error": "This sort of defect wasn't checked systematically, but donors' levels deeper than 0.1 eV were 0.4 eV from measured ones on average, and anion vacancies' 0.6 eV; formation energies were 0.5 eV off for Schottky and Frenkel pairs, nearly all in halides, and a like calculation of neutral oxygen vacancies was 0.8 eV off. All those tests but the oxygen vacancies' had VASP's energies for the supercells, and not our DFT code's. The cells weren't relaxed again in our DFT code, which would usually change the energies only slightly."}, "notes": ["Charges from +4 to −2 were calculated, in a supercell of 72 atoms whose images lie 9.5 Å apart. There, at one mean-value k-point, away from Γ, VASP relaxed 30 defect structures with PBEsol, and then, with r²SCAN, the best at each charge that the defect held. A relaxation stops, often at its first step in the second functional, once it is predicted to gain under 4 meV more in the first or 8 meV in the second, and that gain is counted. One that runs out of steps may have up to 50 meV left. The size correction (after Kumagai and Oba) uses a static permittivity of 11.9 to 14.4 by axis.", "Where Sc has a partly filled d or f shell, its levels are less sure, since r²SCAN misplaces such a shell.", "The remaining notes are on the crystal's structure and ground state.", "The gap in r²SCAN is typically 20 to 30% too narrow, by our tests."], "caution": "Some of these results are doubtful; see the notes after them.", "structure": {"origin_choice": 2, "cell": {"a": 6.725, "c": 6.119}, "sites": [["Sc", "4a", 0, 0.75, 0.125], ["As", "4b", 0, 0.25, 0.375], ["O", "16h", 0, 0.0631, 0.1918]], "relaxed_in": "r²SCAN", "starting_structure": "a calculated one from the Materials Project"}, "values": {"host_band_gap_eV": 6.0, "stable_charges": null, "transition_levels": [{"charges": "+3/+1", "above_valence_band_eV": 1.56, "below_conduction_band_eV": 4.44}, {"charges": "+1/0", "above_valence_band_eV": null, "below_conduction_band_eV": null}, {"charges": "0/-2", "above_valence_band_eV": null, "below_conduction_band_eV": null}], "formation_energy_with_fermi_level_at_valence_band_top_eV": {"+3": 0.17, "+2": 1.74, "+1": 3.28, "0": null, "-2": 9.34}, "formation_energy_with_fermi_level_in_mid_gap_eV": 3.33, "growth_for_these_energies": {"favours_the_defect": "most", "chemical_potentials_from_elements_at_0_K_eV": {"Sc": -7.99, "As": -2.43}, "in_equilibrium_with": ["O₂ gas at 1000 K and 1 bar", "solid Sc₂O₃ from the Materials Project"]}, "opposite_growth": {"chemical_potentials_from_elements_at_0_K_eV": {"Sc": -8.91, "As": -1.51}, "in_equilibrium_with": ["solid AsO₂ from the Materials Project"], "adds_to_formation_energy_eV": 1.84}, "unpaired_electrons": {"+3": 1, "+1": 1, "0": 0, "-2": 0}}, "ground_state": {"method": "r²SCAN", "program": "our DFT code", "energy_above_hull_meV_per_atom": 0, "magnetic_order": "none"}, "notes_on_the_results": {"notes": ["Aligned by the mean electrostatic potential, HSE06's valence-band top lies 0.81 eV below r²SCAN's, and its conduction-band bottom 0.51 eV above r²SCAN's, whose gap is 4.69 eV with the supercell's settings. Unless it is said below, a deep level stays put while those edges move, so its depth changes by that edge's shift.", "The formation energies and levels are from single points in our DFT code with r²SCAN, at the same k-point, on the structures that VASP relaxed: the perfect cell's and the defect's at charges of +4, +3, +2, +1, 0, −1 and −2, and also as the trapped hole distorts it. The elements' energies are our DFT code's too, as the chemical potentials are. The structures, the spins, the orbitals that decide which states count and the relaxation that follows a capture are VASP's. So are r²SCAN's own gap and band edges above.", "The level (+3/+1) takes more than one electron at once, but there the charge +2 lies 0.02 eV higher, so near that a negative U isn't shown.", "At a charge of −2, it has 4 O at 1.92 Å, where As had 4 O at 1.68 Å. At a charge of +1, with one unpaired electron and 86% of the atoms' spin on two O, it has 4 O at 1.89 to 2.27 Å, where As had 4 O at 1.68 Å (of which 1 O is now 2.35 Å away), and lies 1.3 Å off the site, and one O atom has moved 1.5 Å off its site, and two O have formed a bond of 1.34 Å. At a charge of +3, with one unpaired electron and 76% of the atoms' spin on two O, it has 5 O at 1.84 to 2.19 Å, where As had 4 O at 1.68 Å (of which 2 O are now 2.59 to 2.82 Å away), and lies 1.8 Å off the site, and one O atom has moved 1.5 Å off its site, and two O have formed a bond of 1.33 Å.", "At a charge of +2 it or the atoms near it can rearrange, but the best such structure that was found misses being stable by 0.02 eV where it comes nearest: it has 6 O at 1.85 to 2.25 Å, where As had 4 O at 1.68 Å (of which 1 O is now 2.30 Å away), and lies 1.5 Å off the site, and one O atom has moved 1.5 Å towards the defect's site, and two O have formed a bond of 1.40 Å.", "The following capture's numbers are only for information, and aren't settled, since the energy of one of its two charges isn't. At a charge of +1 the defect can capture an electron from the conduction-band bottom, which frees 3.51 eV. The atoms then move, by 7.5 amu^½ Å in mass-weighted distance, and give 1.76 eV to phonons, so the emission peaks at 1.75 eV. Of that relaxation, 0.37 eV is the correction for the cell's size, mostly for the ions' polarisation beyond it. The motion and its forces are only those within the cell. By the forces that set off that motion, the phonons' mean energy is 64 meV, and so the Huang–Rhys factor is 27. That makes the band 0.79 eV wide at half its height in the cold, and 0.86 eV at 300 K. The two states' parabolas cross 0.43 eV up, which is the classical barrier to capture without light. Any error in HSE06's gap passes into these energies. This capture is at the level (+1/0), 2.49 eV above the valence-band top and 3.51 eV below the conduction-band bottom. That isn't among the levels above, since the state at a charge of 0 misses being stable by 0.47 eV where it comes nearest. In that state, it has 4 O at 1.91 to 2.06 Å, where As had 4 O at 1.68 Å, and lies 1.0 Å off the site, and one O atom has moved 1.6 Å off its site, and two O have formed a bond of 1.45 Å.", "These further numbers aren't settled. A state at a charge of +4 isn't counted, since this method can't put a further, loosely held hole on the same footing as the trapped first one. If it is counted, then by r²SCAN's own states, at +4, +3, +2, +1, 0, −1 and −2, without the trapped one, (+4/+3) lies 0.44 eV above the valence-band top.", "The closed shell at a charge of 0 came out unstable beside a stable open one, from whose structure it wasn't started. So a lower form or spin of it may have been missed, and its energy and levels aren't settled.", "These numbers aren't settled, and are only for information. The charges that came out stable are +3, +1 and −2. With the Fermi level at the valence-band top, the formation energy came out at 5.77 eV at a charge of 0. Counted from the valence-band top, the runs put the level (+1/−2) at 2.02 eV.", "With the Fermi level at the valence-band top, the formation energy is 7.44 eV at a charge of −1. By these runs that charge is never stable.", "O₂ is taken as no richer than at 1000 K and 1 bar, and all else is at 0 K. With the Fermi level less than 1.33 eV below the conduction-band bottom its energy is below zero, so it would form until it had pushed the Fermi level back.", "Only the nearest neighbours are listed, so longer bonds may be left out. HSE06 often makes so wide a gap too narrow, by a few tenths of an eV or, in the widest, by over 2 eV, so levels may lie further from one edge or both than is given, and one just inside the true gap may be missed. The edges' error also passes into the formation energies of charged states, and of those with a shallow or localised carrier."]}, "run_times": {"this_property": ["Our DFT code, r²SCAN single point, 10 runs: from 9 s (12 atoms, 4×4×4 k-mesh) to 44 s (72 atoms, 1 k-point, spin-polarised, charged cell) on 4 vCPUs (Intel Xeon), summing to 4.6 min.", "Our DFT code, HSE06 single point with band energies (12 atoms, 32 k-points, bands at 1 k-point): 15 s on 16 vCPUs (AMD EPYC).", "Our DFT code, r²SCAN single point with band energies, 2 runs (12 atoms, 5×5×5 k-mesh): 7 s (bands at 4 k-points) and 9 s (bands at 16 k-points) on 4 vCPUs.", "Our DFT code, r²SCAN DFPT Γ-point phonons, permittivity and Born charges with their ground state (12 atoms, 4×4×4 k-mesh, further k-points of its own for the field's response): 42 s on 4 vCPUs (Intel Xeon 6975P-C).", "pydefect, finite-size charge corrections, 40 runs: 2 to 5 s each on 4 vCPUs, summing to 1.7 min.", "Its runs, timed or not, include those on the perfect crystal, and any on an element, but not those behind its hull of competing phases."]}}